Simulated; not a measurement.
{"formula": "NaCuSbTe3", "space_group": "P2_1/m", "property": "orbital make-up of the electronic states", "method": {"name": "r²SCAN+rVV10, with Löwdin's projections of the states", "program": "our DFT code", "known_error": "In our tests on 61 crystals, our DFT code and VASP agreed within 0.05 eV on a centre and 1 point on a share nine times in ten, but another choice of orbitals often changes a share by 10 to 60% of itself, and typically moves a centre by 0.1 eV, or by 0.3 for an early metal's d and 0.7 for a metal's p."}, "notes": ["Our DFT code projects the states on free atoms' orbitals, made orthogonal by Löwdin's method, and our own script averages over energy, so counts and shares are approximate.", "A shell's centre is the mean energy of the middle 80% of its filled states, over all its element's atoms, and its marks are the means around their 10% and 90% points. Its count includes its share of the bonds, so a formally empty shell has one too.", "Energies are from the Fermi level, and states are counted down to −12 eV, or −17 for Sb 5s, Sb 5p, Te 5s and Te 5p. A shell may have gaps between its marks, so its centre is a mean and needn't be a level. Weight in a distant band can pull a mark far out, and the centre too.", "Densities of states are of both spins, and are converged to about 5%, except beside narrow peaks and in dips. Those at the Fermi level are averaged over about 0.1 eV, so beside a steep edge they take in its tail.", "The rest of the states lies in shells that aren't named, such as most elements' outer s, or in no orbital, as between the atoms. Most metals' empty p shells aren't projected on, so their neighbours' counts and shares take in part of that weight.", "These states are calculated without spin–orbit coupling, which would split Sb 5p and Te 5p."], "structure": {"cell": {"a": 9.206, "b": 4.14, "c": 9.36, "beta": 104.37}, "sites": [["Na", "2e", 0.2337, 0.25, 0.18], ["Cu", "2e", 0.5669, 0.25, 0.0658], ["Sb", "2e", 0.1414, 0.25, 0.6631], ["Te", "2e", 0.4797, 0.25, 0.7806], ["Te", "2e", 0.8059, 0.25, 0.555], ["Te", "2e", 0.868, 0.25, 0.1089]], "relaxed_in": "r²SCAN+rVV10", "starting_structure": "a calculated one from the Alexandria database"}, "values": {"filled_shells": {"Cu 3d": {"electrons_per_atom": 9.8, "centre_eV": -2.47, "lower_mark_eV": -3.6, "upper_mark_eV": -1.2}, "Sb 5s": {"electrons_per_atom": 1.9, "centre_eV": -8.86, "lower_mark_eV": -12.4, "upper_mark_eV": -1.9}, "Sb 5p": {"electrons_per_atom": 2.7, "centre_eV": null, "lower_mark_eV": null, "upper_mark_eV": -1.8}, "Te 5s": {"electrons_per_atom": 1.8, "centre_eV": -10.9, "lower_mark_eV": -12.1, "upper_mark_eV": -6.8}, "Te 5p": {"electrons_per_atom": 4.5, "centre_eV": -2.36, "lower_mark_eV": -4.9, "upper_mark_eV": -0.4}}, "states_at_the_fermi_level_per_eV_per_atom": 0.4, "mean_states_per_eV_per_atom_in_ranges_from_the_fermi_level": {"−1.5 to 0 eV": 0.77, "−0.3 to 0 eV": 0.7, "0 to 0.3 eV": 0.29, "0 to 1.5 eV": 0.11}, "shares_at_the_fermi_level_percent": {"Te 5p": 73, "Cu 3d": 11, "Sb 5s": 9, "Sb 5p": 2, "Te 5s": 1, "the rest": 4}, "states_at_the_fermi_level_per_eV_per_atom_of_its_element": {"Cu 3d": 0.27, "Sb 5s": 0.22, "Sb 5p": 0.045, "Te 5s": 0.005, "Te 5p": 0.58}}, "ground_state": {"method": "r²SCAN+rVV10", "program": "our DFT code", "energy_above_hull_meV_per_atom": 46, "magnetic_order": "none"}, "notes_on_the_results": {"notes": ["Part of Sb 5p lies far down, among the s bands, which pull its lower mark down to −10.0 eV, and can pull its centre too, which comes out at −4.11 eV, so neither is given as a value.", "Within 1.5 eV of the Fermi level the density of states, per eV and atom and averaged over about 0.1 eV, is highest (0.96) at −0.95 eV. Unaveraged, it is under 0.002, as in a gap or a very light band, from about +0.73 to +1.63 eV."]}, "run_times": {"this_property": ["Our DFT code, r²SCAN+rVV10 single point with density of states (12 atoms, 144 k-points, 1,024-point k-mesh for the density of states): 87 s on 16 vCPUs (Intel Xeon)."]}}